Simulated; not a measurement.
{"formula": "Ca2InGaO5", "space_group": "Cmc2_1", "property": "Raman spectrum", "method": {"name": "harmonic modes at Γ, from force constants, Born charges and Raman tensors by perturbation theory in r²SCAN, with Placzek's formula for a powder's areas at 532 nm and 300 K, off resonance", "program": "The DFT code, with our own scripts for the modes, their symmetries and their areas", "known_error": "In our tests on 40 insulators, half of 110 measured Raman lines were met within 1.4%, and nine in ten within 7%; the line of largest area was the one that is measured strongest in 8 of 10 crystals (whose spectra we took from memory), and no efficiency was set against a measured one."}, "notes": ["Strongest means of largest area. Widths aren't calculated, and a narrow line may stand taller.", "Only a few kinds of bond are examined in naming a mode's motion, so it may also stretch others.", "Stability away from Γ wasn't calculated.", "The remaining notes are on the crystal's structure and ground state.", "The gap in r²SCAN is typically 20 to 30% too narrow, by our tests."], "caution": "Some of these results are doubtful; see the notes after them.", "structure": {"cell": {"a": 3.217, "b": 13.445, "c": 10.706}, "sites": [["Ca", "4a", 0, 0.1251, 0], ["Ca", "4a", 0, 0.1277, 0.4817], ["In", "4a", 0, 0.2356, 0.7271], ["Ga", "4a", 0, 0.4961, 0.2514], ["O", "4a", 0, 0.067, 0.7052], ["O", "4a", 0, 0.2738, 0.3634], ["O", "4a", 0, 0.284, 0.0894], ["O", "4a", 0, 0.3869, 0.664], ["O", "4a", 0, 0.4917, 0.9232]], "relaxed_in": "r²SCAN", "starting_structure": "a calculated one from the Alexandria database"}, "values": {"lines_allowed_by_symmetry": 51, "strongest_line_cm-1": 612, "strongest_line_percent_of_area": 12, "strongest_line_efficiency_1e-9_per_cm_per_sr": 20, "total_efficiency_1e-9_per_cm_per_sr": 170, "lines": [{"frequency_cm-1": 68, "symmetry": "A1", "area_percent_of_strongest": 5, "kinetic_energy_and_motion": "In 59%, O 20%, Ca 16%"}, {"frequency_cm-1": 80, "symmetry": "A2", "area_percent_of_strongest": "<1", "kinetic_energy_and_motion": "In 59%, O 16%"}, {"frequency_cm-1": 113, "symmetry": "B1", "area_percent_of_strongest": "<1", "kinetic_energy_and_motion": "In 53%, Ga 18%, Ca 17%"}, {"frequency_cm-1": 115, "symmetry": "A1", "area_percent_of_strongest": 10, "kinetic_energy_and_motion": "Ca 58%, Ga 23%, O 16%"}, {"frequency_cm-1": 116, "symmetry": "A2", "area_percent_of_strongest": 3, "kinetic_energy_and_motion": "Ca 64%, O 18%"}, {"frequency_cm-1": 127, "symmetry": "A2", "area_percent_of_strongest": 1, "kinetic_energy_and_motion": "Ga 54%, In 22%, O 16%"}, {"frequency_cm-1": 136, "symmetry": "B2", "area_percent_of_strongest": 7, "kinetic_energy_and_motion": "In 52%, Ga 19%, Ca 17%"}, {"frequency_cm-1": 139, "symmetry": "B1", "area_percent_of_strongest": 6, "kinetic_energy_and_motion": "Ca 74%"}, {"frequency_cm-1": 141, "symmetry": "B2", "area_percent_of_strongest": "<1", "kinetic_energy_and_motion": "Ga 45%, O 27%, In 17%"}, {"frequency_cm-1": 148, "symmetry": "A1", "area_percent_of_strongest": 13, "kinetic_energy_and_motion": "Ca 46%, O 26%, Ga 26%"}, {"frequency_cm-1": 154, "symmetry": "B2", "area_percent_of_strongest": 6, "kinetic_energy_and_motion": "Ca 49%, In 33%"}, {"frequency_cm-1": 154, "symmetry": "A2", "area_percent_of_strongest": "<1", "kinetic_energy_and_motion": "Ca 82%"}, {"frequency_cm-1": 158, "symmetry": "A1", "area_percent_of_strongest": 32, "kinetic_energy_and_motion": "Ga 40%, O 31%, In 23%"}, {"frequency_cm-1": 164, "symmetry": "B1", "area_percent_of_strongest": 16, "kinetic_energy_and_motion": "Ca 56%, Ga 32%"}, {"frequency_cm-1": 195, "symmetry": "B2", "area_percent_of_strongest": 30, "kinetic_energy_and_motion": "Ga 32%, O 31%, Ca 29%"}, {"frequency_cm-1": 216, "symmetry": "B2", "area_percent_of_strongest": 6, "kinetic_energy_and_motion": "Ca 85%"}, {"frequency_cm-1": 230, "symmetry": "A1", "area_percent_of_strongest": 39, "kinetic_energy_and_motion": "Ca 51%, O 29%"}, {"frequency_cm-1": 241, "symmetry": "B2", "area_percent_of_strongest": 16, "kinetic_energy_and_motion": "Ca 41%, In 25%, O 19%"}, {"frequency_cm-1": 256, "symmetry": "A1", "area_percent_of_strongest": 43, "kinetic_energy_and_motion": "O 58%, Ca 38%"}, {"frequency_cm-1": 256, "symmetry": "B1", "area_percent_of_strongest": 22, "kinetic_energy_and_motion": "O 86%"}, {"frequency_cm-1": 261, "symmetry": "A2", "area_percent_of_strongest": 3, "kinetic_energy_and_motion": "O 84%"}, {"frequency_cm-1": 268, "symmetry": "A1", "area_percent_of_strongest": 11, "kinetic_energy_and_motion": "O 41%, Ca 37%, In 17%"}, {"frequency_cm-1": 272, "symmetry": "B2", "area_percent_of_strongest": 43, "kinetic_energy_and_motion": "O 52%, Ca 43%"}, {"frequency_cm-1": 288, "symmetry": "A1", "area_percent_of_strongest": 12, "kinetic_energy_and_motion": "O 30%, Ca 30%, In 26%"}, {"frequency_cm-1": 296, "symmetry": "B2", "area_percent_of_strongest": 7, "kinetic_energy_and_motion": "O 78%"}, {"frequency_cm-1": 297, "symmetry": "A2", "area_percent_of_strongest": 6, "kinetic_energy_and_motion": "O 89%"}, {"frequency_cm-1": 302, "symmetry": "B1", "area_percent_of_strongest": 4, "kinetic_energy_and_motion": "O 83%"}, {"frequency_cm-1": 319, "symmetry": "A2", "area_percent_of_strongest": "<1", "kinetic_energy_and_motion": "O 88%"}, {"frequency_cm-1": 323, "symmetry": "A1", "area_percent_of_strongest": 31, "kinetic_energy_and_motion": "O 49%, Ca 48%"}, {"frequency_cm-1": 334, "symmetry": "B2", "area_percent_of_strongest": 24, "kinetic_energy_and_motion": "Ca 53%, O 38%"}, {"frequency_cm-1": 337, "symmetry": "B1", "area_percent_of_strongest": 6, "kinetic_energy_and_motion": "O 93%"}, {"frequency_cm-1": 354, "symmetry": "A1", "area_percent_of_strongest": 10, "kinetic_energy_and_motion": "O 68%, Ca 21%"}, {"frequency_cm-1": 358, "symmetry": "B2", "area_percent_of_strongest": 4, "kinetic_energy_and_motion": "O 78%"}, {"frequency_cm-1": 372, "symmetry": "B2", "area_percent_of_strongest": "<1", "kinetic_energy_and_motion": "O 98%"}, {"frequency_cm-1": 387, "symmetry": "A1", "area_percent_of_strongest": 21, "kinetic_energy_and_motion": "O 72%, Ca 17%"}, {"frequency_cm-1": 393, "symmetry": "A1", "area_percent_of_strongest": 7, "kinetic_energy_and_motion": "O 72%, Ga 17%"}, {"frequency_cm-1": 409, "symmetry": "B1", "area_percent_of_strongest": 1, "kinetic_energy_and_motion": "O 92%"}, {"frequency_cm-1": 419, "symmetry": "A2", "area_percent_of_strongest": 3, "kinetic_energy_and_motion": "O 92%"}, {"frequency_cm-1": 441, "symmetry": "A1", "area_percent_of_strongest": 82, "kinetic_energy_and_motion": "O 93%"}, {"frequency_cm-1": 447, "symmetry": "B2", "area_percent_of_strongest": 10, "kinetic_energy_and_motion": "O 84%"}, {"frequency_cm-1": 488, "symmetry": "B2", "area_percent_of_strongest": 6, "kinetic_energy_and_motion": "O 89%"}, {"frequency_cm-1": 505, "symmetry": "A1", "area_percent_of_strongest": 75, "kinetic_energy_and_motion": "O 94%"}, {"frequency_cm-1": 550, "symmetry": "B2", "area_percent_of_strongest": 10, "kinetic_energy_and_motion": "O 87%"}, {"frequency_cm-1": 552, "symmetry": "A1", "area_percent_of_strongest": 27, "kinetic_energy_and_motion": "O 90%"}, {"frequency_cm-1": 553, "symmetry": "B2", "area_percent_of_strongest": 8, "kinetic_energy_and_motion": "O 88%"}, {"frequency_cm-1": 589, "symmetry": "B1", "area_percent_of_strongest": 17, "kinetic_energy_and_motion": "O 88%; stretches Ga–O"}, {"frequency_cm-1": 589, "symmetry": "A2", "area_percent_of_strongest": 10, "kinetic_energy_and_motion": "O 88%; stretches Ga–O"}, {"frequency_cm-1": 612, "symmetry": "A1", "area_percent_of_strongest": 100, "kinetic_energy_and_motion": "O 92%; stretches Ga–O"}, {"frequency_cm-1": 658, "symmetry": "B2", "area_percent_of_strongest": "<1", "kinetic_energy_and_motion": "O 83%; stretches Ga–O"}, {"frequency_cm-1": 699, "symmetry": "A1", "area_percent_of_strongest": 32, "kinetic_energy_and_motion": "O 93%; stretches Ga–O"}, {"frequency_cm-1": 699, "symmetry": "B2", "area_percent_of_strongest": 8, "kinetic_energy_and_motion": "O 94%; stretches Ga–O"}], "optical_modes_by_where_symmetry_allows_them": {"Raman": "9A2", "Raman and infrared": "17A1 + 8B1 + 17B2"}, "mean_electronic_permittivity": 3.73}, "ground_state": {"method": "r²SCAN", "program": "dft", "energy_above_hull_meV_per_atom": 13, "magnetic_order": "none"}, "notes_on_the_results": {"notes": ["The line at 441 cm⁻¹ is 82% as strong as the strongest, so a small error could make them change places.", "In the vibration at 612 cm⁻¹, with the largest move of an atom taken as 0.1 Å, the first-order changes of length include −0.01 to +0.11 Å for Ga–O (1.83 to 1.88 Å long, and changing most at 1.85) and −0.04 to 0.00 Å for Ca–O (2.31 to 2.56 Å long, and changing most at 2.36).", "For the three strongest lines, the sites with at least 15% of the kinetic energy are: O5 (81%) in the A1 line at 612 cm⁻¹; O4 (34%), O5 (29%) and O2 (19%) in the A1 line at 441 cm⁻¹; O3 (38%), O2 (31%) and O1 (19%) in the A1 line at 505 cm⁻¹. An element's sites are numbered in the structure's order.", "Polar modes are given at their transverse frequencies, with only the Raman area that is scattered within about 15 cm⁻¹ of those. Their longitudinal and oblique waves scatter at other frequencies, up to 733 cm⁻¹, and are left out of the lines, the total and the shares."]}, "run_times": {"this_property": ["r²SCAN DFPT Γ-point phonons, permittivity and Born charges with their ground state (18 atoms, 81 k-points, further k-points of its own for the field's response): 54 s on 16 vCPUs (AMD EPYC).", "r²SCAN DFPT Raman tensors and χ⁽²⁾ with their ground state (18 atoms, 50 k-points, 192-point k-mesh for the density and further k-points of its own for the field's response): 2.3 min on 16 vCPUs (AMD EPYC).", "Together these used 52 vCPU-minutes."]}}